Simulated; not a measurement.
{"formula": "C15H18O3S", "space_group": "P2_1", "property": "refractive index and optical absorption", "method": {"name": "r²SCAN+rVV10 by independent particles, moved to HSE06's gap, without excitons, local fields, phonons or spin–orbit coupling", "program": "dft", "known_error": "In our tests on three crystals of molecules or rare-gas atoms the refractive index was 6 to 9% too high, partly because their relaxed cells are denser than the measured ones."}, "notes": ["The onsets rest on HSE06's gap, which is too narrow in such crystals, and leave out excitons, which lower a real edge and so take back much of that error, or reverse it. In our two tests, that gap lay 0.3 and 0.4 eV above the measured edge of absorption.", "Coordinates of k are in the reciprocal axes of the conventional cell.", "The remaining notes are on the crystal's structure and ground state.", "In a crystal of molecules, the gap in r²SCAN+rVV10 was typically 35 to 45% narrower than by G₀W₀ in our tests."], "values": {"refractive_index_at_long_wavelengths": 1.72, "electronic_permittivity": 2.94, "refractive_index_at_589_nm": 1.75, "refractive_index_at_589_nm_by_polarisation": {"along b": 1.7, "nearly perpendicular to the bc plane": 1.75, "at 3° from c": 1.79}, "birefringence_at_long_wavelengths": 0.079, "birefringence_at_589_nm": 0.089, "abbe_number": 31, "onset_of_direct_absorption_at_1_per_μm_eV": 4.94, "onset_above_band_gap_eV": 0.13, "onset_of_direct_absorption_at_10_per_μm_eV": 5.07, "direct_absorption_at_589_nm_per_μm": 0, "efficiency_of_an_ideal_solar_cell_0.5_μm_thick_by_direct_absorption_percent": 0.0}, "structure": {"cell": {"a": 6.989, "b": 9.734, "c": 9.965, "beta": 106.27}, "sites": [["C", "2a", 0.0012, 0, 0.3307], ["C", "2a", 0.0426, 0.7001, 0.0394], ["C", "2a", 0.0697, 0.8533, 0.3755], ["C", "2a", 0.1, 0.3431, 0.1754], ["C", "2a", 0.1118, 0.2952, 0.0466], ["C", "2a", 0.1735, 0.0915, 0.4065], ["C", "2a", 0.2134, 0.4742, 0.3947], ["C", "2a", 0.2252, 0.8671, 0.5154], ["C", "2a", 0.2425, 0.431, 0.2573], ["C", "2a", 0.2695, 0.3406, -0.0014], ["C", "2a", 0.317, 0.0065, 0.5225], ["C", "2a", 0.3726, 0.0564, 0.3937], ["C", "2a", 0.403, 0.4726, 0.2071], ["C", "2a", 0.417, 0.4294, 0.0748], ["C", "2a", 0.4279, 0.9726, 0.9952], ["H", "2a", 0.0082, 0.1519, 0.8781], ["H", "2a", 0.024, 0.8119, 0.7858], ["H", "2a", 0.0332, 0.5144, 0.7822], ["H", "2a", 0.0489, 0.2836, 0.6176], ["H", "2a", 0.0807, 0.6192, 0.9754], ["H", "2a", 0.0569, 0.4617, 0.3895], ["H", "2a", 0.1319, 0.527, 0.6385], ["H", "2a", 0.1439, 0.8049, 0.3044], ["H", "2a", 0.1815, 0.7549, 0.088], ["H", "2a", 0.1448, 0.1968, 0.4294], ["H", "2a", 0.2529, 0.5811, 0.4202], ["H", "2a", 0.2793, 0.305, 0.8975], ["H", "2a", 0.3025, 0.411, 0.4805], ["H", "2a", 0.2775, 0.9452, 0.9344], ["H", "2a", 0.3889, 0.9775, 0.3209], ["H", "2a", 0.4275, 0.0836, 0.0108], ["H", "2a", 0.4606, 0.9229, 0.0972], ["H", "2a", 0.4822, 0.1379, 0.4125], ["O", "2a", 0.2615, 0.783, 0.6091], ["O", "2a", 0.2503, 0.0975, 0.7473], ["O", "2a", 0.4898, 0.7126, 0.3365], ["S", "2a", 0.4159, 0.0855, 0.6878]], "relaxed_in": "r²SCAN+rVV10", "starting_structure": "a measured one from the Crystallography Open Database"}, "ground_state": {"method": "r²SCAN+rVV10", "program": "dft", "energy_above_hull_meV_per_atom": 183, "magnetic_order": "none"}, "notes_on_the_results": {"notes": ["Every transition is moved up by 0.87 eV, which makes the least direct gap 4.88 eV, as in HSE06. The band gap in HSE06 is 4.81 eV, and without phonons nothing is absorbed between the two.", "The transition across r²SCAN+rVV10's least direct gap, at the zone-boundary point k = (0, 0, 0.5), is weak: its Kane energy 2|p|²/m is 0.07 eV, as a mean over polarisations. The first transition at that point whose mean Kane energy is 1 eV or more lies 0.34 eV higher.", "Some polarisation reaches 1 per μm at 4.90 eV, and at 5.00 eV all of them do, a spread of 0.10 eV. The first polarisation lies along c and the last nearly perpendicular to the bc plane, 85° apart.", "Up to 12 eV, the mean ε₂, smoothed by 0.1 eV, has peaks of 3.5 at 5.4 eV, 0.97 at 7.5 eV and 1.9 at 8.9 eV."]}, "run_times": {"this_property": ["HSE06 single point with band energies (74 atoms, 12 k-points, bands at 6 k-points): 46 s on 32 vCPUs (Intel Xeon).", "r²SCAN+rVV10 single point with independent-particle optics (74 atoms, 24 k-points, 12-point k-mesh for the optics, 268 bands, k·p interpolation between the k-points): 77 s on 16 vCPUs (Intel Xeon).", "r²SCAN+rVV10 single point with independent-particle optics (74 atoms, 24 k-points, 1 k-point for the optics, 107 empty bands): 54 s on 16 vCPUs (Intel Xeon).", "Together these used 59 vCPU-minutes."]}}